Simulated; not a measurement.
{"formula": "Li2GdYF8", "space_group": "I-4", "property": "relaxed structure and formation energy", "method": {"name": "r²SCAN", "program": "dft", "known_error": "On oxides and halides in our tests, it missed measured formation enthalpies by 0.07 eV per atom and volumes by 1% on average. Its competing phases and elements may have used any of our builds. Put on one zero, their energies agreed within 0.13 meV per atom in nine of ten, but about one magnetic run in fifty ended in another state."}, "notes": ["A learned potential took the relaxation's first steps, and DFT finished it. No distortion of lower symmetry was looked for, except any that an order of spins or orbitals brings, so the crystal may be unstable against one.", "The hull is built from a list of measured and predicted phases of these elements, in the same method. Most of those were relaxed by a learned potential and then loosely by DFT, which in a few left the potential's cell as it was.", "In our tests the cohesive energies of 22 transition metals missed by 0.4 eV per atom on average, and a compound carries its elements' errors in proportion.", "A label such as Li1 counts that element's sites, in the structure's order.", "Our list of phases has no other structure of this formula, so none was compared.", "The gap of a halide in r²SCAN is typically 25 to 35% too narrow, by our tests.", "r²SCAN can choose the wrong magnetic order, or give one to a crystal that really has none."], "caution": "Some of these results are doubtful; see the notes after them.", "values": {"formation_energy_eV_per_atom": -4.026, "energy_above_hull_meV_per_atom": 2, "cohesive_energy_eV_per_atom": 5.55, "band_gap_eV": 6.57, "gap_is_direct": false, "least_direct_gap_eV": 6.94, "density_g_per_cm3": 4.7, "volume_Å3_per_atom": 12.14, "magnetic_order": "ferromagnetic", "kind_of_order_is_decided_in_this_method": false, "net_moment_μB_per_formula_unit": 7.0, "dimensions_of_bonding": 3, "is_polar": false, "nearest_neighbours_Å": {"Li–F": 1.89, "Y–F": 2.25, "Gd–F": 2.29}, "neighbours": {"Li1": "4 F at 1.89 Å [LiF₄ tetrahedron, angles 103 to 124°]", "Li2": "4 F at 1.89 Å [LiF₄ tetrahedron, angles 102 to 126°]", "Gd": "8 F (4 at 2.29 and 4 at 2.34 Å) [GdF₈ triangular dodecahedron]", "Y": "8 F (4 at 2.25 and 4 at 2.30 Å) [YF₈ triangular dodecahedron]", "F1": "1 Li at 1.89 Å, 1 Gd at 2.29 Å and 1 Y at 2.30 Å", "F2": "1 Li at 1.89 Å, 1 Y at 2.25 Å and 1 Gd at 2.34 Å"}, "shortest_distances_of_other_pairs_Å": {"Li–Gd": 3.66, "Li–Y": 3.66, "Li–Li": 3.75, "Gd–Y": 3.75}, "lowest_mixture_of_other_formulas": [{"formula": "LiYF4", "space_group": "I4_1/a", "share_of_atoms": 0.5, "formation_energy_eV_per_atom": -4.058, "structure_is_from": "the Materials Project"}, {"formula": "GdF3", "space_group": "Pnma", "share_of_atoms": 0.333, "formation_energy_eV_per_atom": -4.412, "structure_is_by_analogy": true}, {"formula": "LiF", "space_group": "Fm-3m", "share_of_atoms": 0.167, "formation_energy_eV_per_atom": -3.171, "structure_is_from": "the Materials Project"}], "energy_above_that_mixture_meV_per_atom": 2}, "structure": {"cell": {"a": 5.183, "c": 10.843}, "sites": [["Li", "2a", 0, 0, 0], ["Li", "2c", 0, 0.5, 0.25], ["Gd", "2b", 0, 0, 0.5], ["Y", "2d", 0, 0.5, 0.75], ["F", "8g", 0.1587, 0.2795, 0.9179], ["F", "8g", 0.1653, 0.7795, 0.3292]], "relaxed_in": "r²SCAN", "before_relaxation": {"source": "a calculated one from the Alexandria database", "space_group": "I-4", "cell": {"a": 5.268, "c": 10.946}, "sites": [["Li", "2a", 0, 0, 0], ["Li", "2c", 0, 0.5, 0.25], ["Gd", "2b", 0, 0, 0.5], ["Y", "2d", 0, 0.5, 0.75], ["F", "8g", 0.1629, 0.281, 0.9176], ["F", "8g", 0.1682, 0.7807, 0.3301]]}}, "notes_on_the_results": {"notes": ["The lowest orders that were compared lie within 1 meV per magnetic atom of each other, so in this method the crystal would order only below about 10 K, if at all, unless other pairs of spins couple more strongly.", "Through its 4 F, each Li shares corners with 4 Gd and 4 Y. Through its 8 F, Gd shares edges with 4 Y, and corners with 8 Li. Through its 8 F, Y shares edges with 4 Gd, and corners with 8 Li.", "The formation energy is relative to bcc Li, ferromagnetic hcp Gd, hcp Y (ferromagnetic in r²SCAN, unlike the real metal; the moments lower that metal by about 40 meV per Y atom) and F₂ molecules.", "The relaxed crystal is itself among the listed phases, one from Alexandria.", "The magnetic order is undecided, since the lowest states are too close to rank with confidence.", "The band gap runs from the top of the valence bands at a point near k = (0.24, 0.29, 1) in the majority spin to the bottom of the conduction bands at a point near k = (0.26, 0.29, 0.07) in the other. The least direct gap within one spin lies at the zone-boundary point k = (0, 0, 1). Here k is in the reciprocal axes of the conventional cell."]}, "run_times": {"relaxation_and_ground_state": ["The learned potential PET-OMat, first guess at the structure, which DFT may not use (12 atoms): 8 s on 4 vCPUs (Intel Xeon).", "r²SCAN single point, 5 runs (12 atoms, spin-polarised): from 7 s (75 k-points, light settings) to 21 s (256 k-points) on 4 vCPUs (AMD EPYC), summing to 68 s.", "r²SCAN single point, 4 runs (24 atoms, spin-polarised): from 9 s (64 k-points, light settings) to 14 s (128 k-points) on 16 vCPUs, summing to 47 s.", "r²SCAN relaxation (12 atoms, 75 k-points, spin-polarised, 5 steps): 6 s on 16 vCPUs (AMD EPYC).", "r²SCAN single point with band energies, 2 runs (12 atoms, 256 k-points, spin-polarised): 13 s (bands at 28 k-points) and 17 s (bands at 83 k-points) on 16 vCPUs (Intel Xeon).", "Together these used 27 vCPU-minutes."]}}